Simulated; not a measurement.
{"property": "binding of a point defect to a dislocation", "host": "SiC", "host_structure": "4H", "dislocation": "basal 90° Shockley partial", "burgers_vector": "1/3⟨1-100⟩, 1.78 Å long", "line": "⟨11-20⟩", "glide_plane": "(0001)", "core": "C core", "form": "glide set, with the double-period reconstruction", "defect": "P in place of Si", "series": ["Substitutes for Si, and its vacancy, at the basal 90° Shockley partial (C core; double period) in 4H-SiC, by defect", "P in place of Si at the dislocations of 4H-SiC, by dislocation"], "definition": "The defect's energy in the perfect crystal less that at its best place found at the core, each over the same cell without it, so that a positive value means attraction. The defect is defined by the atoms added and removed, and may take any shape. The main value has the Fermi level at the middle of each method's own gap, and on each side the charge that HSE06 makes stable there, among those found. The cores' own bands keep their filling.", "cell": "A periodic cell of 896 atoms, 12.3 Å long along the line, has two straight dislocations of opposite sign, joined by a ribbon of single Shockley stacking fault. Each lies 19 Å from the nearest other, and the cell was strained to cancel its mean stress, except along the line. The two cores are chemically unlike. One dislocation takes the defect.", "method": "Plane-wave PAW DFT in our DFT code, at 0 K, with no vibrations or spin–orbit coupling. Every run has a cutoff of 330 eV (the middle of its fade, and below the program's default for many elements) and Gaussian smearing of 0.01 eV. r²SCAN relaxed the structures, at its own lattice. The values in HSE06 and a dielectric-dependent r²SCAN hybrid (15.1% exact exchange, which is 1/ε∞ in r²SCAN) are single points on those. Each supercell's energy follows our DFT code's search for lower electronic states, magnetic ones included. The reference is a perfect supercell of 896 atoms with the same length along the line. Forces are under 0.02 eV/Å, at the k-point (¼, ¼, ¼). Charged cells have Kumagai and Oba's correction, with r²SCAN's static permittivity (a mean of 10.0), and the two cells are aligned by the potential at the atoms farthest from the cores. A charge counts only where our own test finds its carriers bound to the defect, and not spread through the cell or along a core. A carrier that only a hybrid's own relaxation would trap is missed.", "search": "At the core the learned potential PET-MAD made 64 relaxations, from unlike sites and from random leaps. At each charge of the main search another learned potential relaxed 44 starts. DFT relaxed 21 structures: the lowest of those and some sites picked for their strain or bonding, and at other charges its own lowest and some with a bond opened. The perfect crystal was searched likewise, with 6 in DFT.", "known_errors": "This kind of calculation missed its small check against measurements. In Si, r²SCAN binds neutral O 44% and neutral B 90% more strongly than measured, and neutral Au 53% more weakly, though measurements average over sites. A weaker check of sites, mostly against images of nitride alloys, passed with 9 of 10: in eight cases in GaN, AlN and diamond (four from one experiment) r²SCAN puts the solute on the observed side of the core, as its size alone would, and in GaN it picks the dislocation that gathers more Al, but not the one that gathers more Mg. Binding energies in other hosts, and the charge levels, are unchecked. In 15 repeats, a cell with 1.8 times the atoms changed r²SCAN's binding by 0.025 eV (3%) on average, and by up to 0.08 eV (20%) for a charged dopant in GaAs. In 5, a longer line changed it by 0.016 eV (1%) on average. In 29 random cases, two searches from different seeds, one twice as wide and neither with exchanges of atoms, gave main values within 0.05 eV in 25. For a vacancy and an interstitial in SiC they differed by 0.6 and 0.7 eV (19 and 66%). In 6 cases the energy at some charge differed by over 0.1 eV, so the other charges and the levels are less sure. On 67 bindings in 14 semiconductors, r²SCAN in VASP differed by 0.024 eV (2%) on average, and at most by 0.18 eV (43%), for Cu in InP. That leaves out five in which VASP ended in another spin state, and those in which it gave no value. In 58 tests of r²SCAN, PBEsol and RPBE on small cells, these settings gave forces within 0.5% of those at 600 eV with the default cores.", "charge": {"at_the_core": 1, "in_the_perfect_crystal": 1}, "binding_energy_eV": {"r²SCAN": 0.34, "HSE06": 0.36, "dielectric-dependent r²SCAN hybrid": 0.35}, "agreement": "All find attraction. They span 0.02 eV, or 6% of their mean size.", "by_charge": {"+1": {"r²SCAN at the core": "4 C at 1.77–1.83 Å, 0.0 μB", "r²SCAN in the perfect crystal": "4 C at 1.82 Å, 0.0 μB", "binding_eV": {"r²SCAN": 0.34, "HSE06": 0.36}}, "0": {"r²SCAN at the core": "4 C at 1.73–1.82 Å, 1.0 μB", "r²SCAN in the perfect crystal": "leaves electrons in a band"}, "−1": {"r²SCAN at the core": "4 C at 1.70–1.83 Å, 0.0 μB", "r²SCAN in the perfect crystal": "leaves electrons in a band"}, "−3": {"r²SCAN at the core": "leaves electrons in a band", "r²SCAN in the perfect crystal": "not calculated"}}, "charge_levels": {"about": "Transitions between the charges that count, in eV above the perfect crystal's valence edge, so with no shallow, hydrogen-like ones. HSE06 has only the charges that r²SCAN makes stable, or nearly so, in or near its gap, at the core or in the crystal. The core's are given only within the window in which the clean core stays neutral, as judged by the clean array's bands and by opening a bond to trap two carriers.", "r²SCAN": {"crystal's_gap": 2.61, "in_the_perfect_crystal": "none found", "window": [0.48, 2.4], "at_the_core": {"+1/0": 2.03, "0/−1": 2.19}, "binding_eV_with_the_Fermi_level_at_the_window's_ends": [0.34, 0.92]}, "HSE06": {"crystal's_gap": 3.14, "in_the_perfect_crystal": "none found", "window": [0.49, 2.91], "at_the_core": {"+1/−1": 2.63}, "binding_eV_with_the_Fermi_level_at_the_window's_ends": [0.36, 0.93]}}, "by_place": {"about": "r²SCAN's binding at each unlike place that it relaxed, with the charge +1 there and in the perfect crystal. The crystal has hexagonal and cubic sites, and the reference is the lower, so a place of the other sort includes their difference.", "columns": ["x from the core's middle (Å)", "y", "the clean site's volume (% over the crystal's)", "nearest atoms", "binding (eV)"], "rows": [[2.5, -2.0, -5.8, "4 C at 1.77–1.83 Å", 0.34], [-2.5, -2.0, -4.2, "4 C at 1.76–1.84 Å", 0.34], [3.1, 0.6, -1.9, "4 C at 1.78–1.86 Å", 0.17], [6.2, -9.4, 0.2, "4 C at 1.82 Å", 0.01, "between the dislocations"], [0.5, 0.6, 5.9, "4 C at 1.80–1.96 Å", -0.09], [3.0, 0.6, 7.4, "4 C at 1.78–1.95 Å", -0.32]]}, "structures_in_r²SCAN": {"about": "Of the main states. Atoms are given in Å from the guest, with z along the line, and at the core y normal to (0001). The crystal's nearest neighbours are 1.89 Å apart. A Löwdin charge depends on its basis, and suits only a comparison of the two places.", "clean_core": {"period_ang": 6.16, "in_6.16_ang_of_line": {"rings_of_3_4_5_or_7_atoms": {"5": 4, "7": 8}, "atoms_without_their_four_usual_neighbours": {"C bonded to 1 C and 3 Si": 4}}, "shortest_and_longest_bonds_ang": {"Si–C": [1.82, 2.0], "C–C": [1.68, 1.69]}, "least_and_greatest_bond_angle_deg": [92, 136]}, "at_the_core": {"ang_from_the_core's_middle": 3.2, "side": "the extra half-plane's (compressed)", "clean_site's_Voronoi_volume_percent_over_the_crystal's": -5.8, "clean_site's_neighbours": {"C": 4}, "electron's_potential_energy_at_the_clean_site_over_the_far_atoms'_eV": 0.29, "nearest_atoms": "4 C at 1.77–1.83 Å", "ang_off_its_site": 0.01, "host_atoms_that_moved_over_0.3_bonds": 0, "Lowdin_charge_e": 1.32, "moment_added_to_the_cell_muB": 0.0, "charge_correction_eV": 0.07, "atoms": ["P 0.00 0.00 0.00", "C -0.74 -0.67 1.46", "C 1.71 -0.52 -0.02", "C -0.81 -0.55 -1.52", "C -0.37 1.78 0.20", "C -1.91 1.80 0.86", "Si -2.45 -0.01 1.33", "Si 2.58 0.13 1.54", "Si 2.57 0.14 -1.56", "Si 0.44 2.59 -1.47", "Si -0.76 -2.54 1.49", "Si -0.79 -2.48 -1.58", "Si 1.83 -2.44 -0.03", "Si 0.00 0.07 3.06", "C 0.10 -3.10 -0.05", "Si 0.59 2.60 1.60", "Si 0.00 0.07 -3.11", "Si -2.61 0.03 -1.72"]}, "in_the_perfect_crystal": {"nearest_atoms": "4 C at 1.82 Å", "ang_off_its_site": 0.0, "host_atoms_that_moved_over_0.3_bonds": 0, "Lowdin_charge_e": 1.3, "moment_added_to_the_cell_muB": 0.0, "charge_correction_eV": 0.07, "atoms": ["P 0.00 0.00 0.00", "C -1.71 -0.61 0.00", "C 0.86 -0.61 1.49", "C 0.86 -0.61 -1.49", "C 0.00 1.82 0.00", "Si -2.66 0.01 1.55", "Si 2.68 0.01 1.53", "Si -2.66 0.01 -1.55", "Si 2.68 0.01 -1.53", "Si -0.01 0.01 3.08", "Si -0.01 0.01 -3.08", "Si -0.90 2.51 1.55", "Si -0.90 2.51 -1.55", "Si 1.80 2.51 0.00", "Si -1.77 -2.54 0.00", "Si 0.88 -2.54 -1.53", "Si 0.88 -2.54 1.53", "C 0.00 -3.16 0.00"]}}, "run_times": ["r²SCAN relaxation of the host alone in the dipole's cell, with a search for lower electronic states, in our DFT code (896 atoms): 516 s on 32 vCPUs (AMD EPYC).", "a search of a defect's sites and shapes, with the learned potential PET-MAD, 2 runs (896 atoms): 193 to 225 s each on 16 vCPUs (AMD EPYC, Intel Xeon).", "r²SCAN relaxation of the defect in the dipole's cell, with a search for lower electronic states, in our DFT code, 15 runs (896 atoms): 604 to 2,194 s each on 32 vCPUs (AMD EPYC).", "relaxations with a learned potential, and not DFT, 7 runs (896 atoms): 9 to 15 s each on one shared H100.", "r²SCAN relaxation of the defect in the dipole's cell, with a search for lower electronic states, in our DFT code, 6 runs (896 atoms): 35 to 52 s each on one H100.", "r²SCAN relaxation of the host after the guest has left, in the dipole's cell, with a search for lower electronic states, in our DFT code (896 atoms): 717 s on 32 vCPUs (Intel Xeon).", "r²SCAN relaxation of the host after the guest has left, in the dipole's cell, with a search for lower electronic states, in our DFT code (896 atoms): 33 s on one H100.", "HSE06 single point of the defect in the dipole's cell, with a search for lower electronic states, in our DFT code, 2 runs (896 atoms): 58 to 62 s each on one H200.", "HSE06 single point of the host alone in the dipole's cell, with a search for lower electronic states, in our DFT code (896 atoms): 58 s on one H200.", "HSE06 single point of the defect in the dipole's cell, with a search for lower electronic states, in our DFT code (896 atoms): 64 s on one H100.", "r²SCAN relaxation of carriers that the clean core traps, in the dipole's cell, with a search for lower electronic states, in our DFT code, 2 runs (896 atoms): 707 to 1,144 s each on 32 vCPUs (AMD EPYC).", "HSE06 single point of carriers that the clean core traps, in the dipole's cell, with a search for lower electronic states, in our DFT code (896 atoms): 91 s on one H200.", "dielectric-dependent r²SCAN hybrid single point of the defect in the dipole's cell, with a search for lower electronic states, in our DFT code (896 atoms): 86 s on one H100.", "dielectric-dependent r²SCAN hybrid single point of the host alone in the dipole's cell, with a search for lower electronic states, in our DFT code (896 atoms): 86 s on one H100.", "r²SCAN relaxation of the host alone in the perfect supercell, with a search for lower electronic states, in our DFT code (896 atoms): 455 s on 32 vCPUs (AMD EPYC).", "r²SCAN relaxation of the defect in the perfect supercell, with a search for lower electronic states, in our DFT code, 6 runs (896 atoms): 683 to 2,020 s each on 32 vCPUs (AMD EPYC).", "HSE06 single point of the defect in the perfect supercell, with a search for lower electronic states, in our DFT code (896 atoms): 58 s on one H200.", "HSE06 single point of the host alone in the perfect supercell, with a search for lower electronic states, in our DFT code (896 atoms): 61 s on one H200.", "dielectric-dependent r²SCAN hybrid single point of the defect in the perfect supercell, with a search for lower electronic states, in our DFT code (896 atoms): 80 s on one H200.", "dielectric-dependent r²SCAN hybrid single point of the host alone in the perfect supercell, with a search for lower electronic states, in our DFT code (896 atoms): 88 s on one H100."]}